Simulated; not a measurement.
{"formula": "Cs3ScU2Se6", "space_group": "C2/m", "property": "band gap", "method": {"name": "HSE06, without phonons or spin–orbit coupling", "program": "dft", "known_error": "We have no test on such magnets, and in our tests on four magnetic dioxides of actinides HSE06 missed the measured gap by 0.3 eV on average."}, "notes": ["HSE06 with spin–orbit coupling isn't set up here for magnets.", "Spin–orbit coupling, which is left out, splits a partly filled f shell, and may change this gap markedly.", "Coordinates of k are in the reciprocal axes of the conventional cell.", "The remaining notes are on the crystal's structure and ground state.", "A partly filled 5f shell has several states in r²SCAN, and a calculation can end in one that is up to 0.1 eV per atom above the lowest, with another gap and another ranking of the magnetic orders.", "The ground state's moments on uranium are the spins alone, without the orbital moments that spin–orbit coupling brings. The real moments on uranium, and their order, may be quite different, or they may vanish.", "r²SCAN puts the filled 5f levels of uranium too high and the empty ones too low, which can close a gap, and then makes its magnetic order unreliable.", "r²SCAN+rVV10 can give a metal moments that are too large, or that the real one lacks, and can choose the wrong order."], "caution": "The crystal's structure or ground state is in some doubt; see the notes after the results.", "structure": {"cell": {"a": 7.334, "b": 12.685, "c": 8.672, "beta": 106.37}, "sites": [["Cs", "2a", 0, 0, 0], ["Cs", "4g", 0, 0.3296, 0], ["Sc", "2d", 0, 0.5, 0.5], ["U", "4h", 0, 0.1661, 0.5], ["Se", "4i", 0.2473, 0, 0.6881], ["Se", "8j", 0.2196, 0.3423, 0.6859]], "relaxed_in": "r²SCAN+rVV10", "starting_structure": "a calculated one from the Alexandria database"}, "values": {"band_gap_eV": 0.8, "gap_type": "direct", "valence_top_at": "zone-boundary point k = (0, 1, 0)", "conduction_bottom_at": "zone-boundary point k = (0, 1, 0)", "least_direct_gap_eV": 0.8, "band_gap_with_spin_orbit_eV": null}, "ground_state": {"method": "r²SCAN+rVV10", "program": "dft", "energy_above_hull_meV_per_atom": 11, "band_gap_eV": 0.0, "band_gap_with_spin_orbit_eV": 0.0, "magnetic_order": "ferromagnetic", "kind_of_order_is_decided_in_this_method": false}, "notes_on_the_results": {"notes": ["Both edges belong to the majority spin.", "The structure was relaxed as a metal's, since r²SCAN+rVV10 leaves it no gap.", "The remaining notes are on the crystal's structure and ground state.", "The magnetic order is undecided, since an order that lay near or below parallel spins in rougher runs has no final run on this structure.", "The ground state's bands, in r²SCAN+rVV10, touch or overlap only slightly, and that functional can close a real gap."]}, "run_times": {"this_property": ["HSE06 single point with band energies, 3 runs (12 atoms, 48 k-points, spin-polarised): from 41 min (bands at 7 k-points) to 55 min (bands at 8 k-points) on 32 vCPUs, summing to 2.3 h.", "PBEsol+U single point, 2 runs (12 atoms, 8 k-points, spin-polarised): 28 s to 10 min each on 4 vCPUs (Intel Xeon).", "PBEsol+U search for the lowest filling of the orbitals (12 atoms, 8 k-points, spin-polarised, light settings): 4.8 min on 4 vCPUs (Intel Xeon).", "Together these used 74 vCPU-hours."]}}